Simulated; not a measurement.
{"step": "SiH3SiH2* → SiH3* + SiH2*", "face": "Ru(10-15)", "about": "Part of a network of reactions for the thermal atomic layer deposition of Ru on itself. The slab was cut from the crystal at rev-vdW-DF2's lattice (a = 2.711, c = 4.276 Å), and is 7.2 Å thick, with its lowest 50% of atoms held. It has narrow (0001) terraces, between steps of both close-packed sorts. In rev-vdW-DF2's tests of this slab with Cl, CO and an adatom, a finer k-mesh than the energies' moved an energy of adsorption by up to 0.01 eV (0.6%), a wider cell (where the site was the same) by 0.01 eV (0.6%), and more held layers by 0.13 eV (7.0%), where the percentages are of those energies' mean size.", "method": "Plane-wave PAW DFT in our DFT code. rev-vdW-DF2 made the structures and vibrations, from starts that learned potentials proposed, and r²SCAN+rVV10, optB88-vdW and RPBE are single points on those structures. optB88-vdW is close kin to rev-vdW-DF2, so their agreement shows little, and RPBE has no dispersion, so it binds large fragments too weakly. A star marks what is adsorbed. Each fragment is alone in its cell on a clean face, where a film that grows is crowded and rough. Energies are electronic, with no zero-point energy unless they say so. The slab is Ru80, with its lowest 40 atoms held, in a cell of 1.35 nm² by 22.5 Å, with a dipole correction. Its k-mesh is 2×2 shifted for structures and 3×3 for energies, which are extrapolated from a Gaussian smearing of 0.2 eV. Each energy had a search for lower electronic states. rev-vdW-DF2's also tested for a magnet, and the other methods have spin only where it found one. Wavenumbers are with the slab held still, so by the reduced mass the stretch of a bond to one of its atoms is too low, by up to about half where that atom is much the lighter. Reactants and products are each at their lowest found, and apart, from runs that aren't among those timed here. Atoms count as bonded within 1.22 times the sum of their covalent radii plus 0.1 Å, and hollows of different stacking aren't told apart.", "search": "The learned potential PET-MAD began 18 scans and 40 guesses with the bonds half made, and refined the lowest, which it also tried at 24 other places. Another learned potential climbed from 32 copies of the lowest tops. DFT tried 3 of the lowest paths, and a lower one may exist. Moves between sites and conformers are taken to be faster than the step. One calculator jumped between all these structures, which is the likely cause of any warning on its trajectory's energy.", "known_errors": ["Against 15 barriers of small molecules on Ru, Rh, Ir and NiAl, derived from measurements (three are those of functionals that match molecular beams, one of them RPBE), the mean absolute error was 0.41 eV (46% of the mean size) in rev-vdW-DF2, 0.50 (55%) in r²SCAN+rVV10, 0.35 (39%) in optB88-vdW and 0.16 (18%) in RPBE. On average rev-vdW-DF2 put the 7 from the gas 0.56 eV (77%) too low, the 5 splittings on the surface 0.29 eV (31%) too low and the 3 recombinations 0.28 eV (22%) too high. In rev-vdW-DF2, 29 differences between them of over 0.2 eV (0.87 on average) were 58% off, and 86% had the right sign. So rev-vdW-DF2 missed our pass mark (0.2 eV and 25%, with differences under 50% off and 85% right in sign). RPBE met it. Trends between faces are barely tested. No measured case had a halogen, a precursor or a large ligand, or was on Mo or a silicide.", "A random 162 steps were searched again on PET-MAD alone, about three times as hard and from another seed. In rev-vdW-DF2 its top was over 0.1 eV lower (about 14% of a typical barrier) in 24, and that much higher in 11. Only 10 of the lower ones were converged saddles that lead to the products, and those were at most 0.5 eV lower.", "As a test of the program alone, VASP made r²SCAN+rVV10 single points on the same structures for 1099 steps of smaller fragments without spin. Its barriers differed from our DFT code's by a mean 0.004 eV (0.6% of their mean size), and by at most 0.03."], "outcome": "The top is a saddle that was converged on DFT's forces, with a negative curvature along its mode. DFT relaxations from its two sides gave the structures before and after it. Those could stop at 0.05 eV/Å, so either may be a shelf and no true minimum.", "top_above_the_reactants_eV": {"rev-vdW-DF2": 0.3, "r²SCAN+rVV10": 0.36, "optB88-vdW": 0.28, "RPBE": 0.29, "range": "0.08 eV, 26% of their mean size (0.08 eV without RPBE)"}, "reaction_energy_eV": {"rev-vdW-DF2": -0.57, "r²SCAN+rVV10": -0.57, "optB88-vdW": -0.52, "RPBE": -0.58, "range": "0.06 eV, 11% of their mean size (0.05 eV without RPBE)", "signs": "agree"}, "rates": {"about": "By transition-state theory, at kT/h over the highest in free energy of the top and the two sides, with no tunnelling, diffusion or count of equivalent paths. Where two fragments meet, a constant is per site, and is to be multiplied by both coverages. The adsorbate's atoms vibrate harmonically on a rigid slab, with imaginary modes and those under 50 cm⁻¹ raised to that, which understates the entropy of what is loosely bound.", "°C": [200, 300, 400], "forward": {"rev-vdW-DF2_zero_point_change_to_the_top_eV": -0.02, "rev-vdW-DF2_prefactor_over_the_top_at_300_°C_per_s": "4.6e+12", "log10_rate_constant_per_s": {"rev-vdW-DF2": [9.6, 10.2, 10.6], "r²SCAN+rVV10": [9.0, 9.7, 10.1], "optB88-vdW": [9.9, 10.4, 10.8], "RPBE": [9.8, 10.3, 10.7], "range": [0.9, 0.7, 0.7], "range_without_RPBE": [0.9, 0.7, 0.7]}}, "backward": {"rev-vdW-DF2_zero_point_change_to_the_top_eV": 0.06, "rev-vdW-DF2_prefactor_over_the_top_at_300_°C_per_s": "2.6e+12", "log10_rate_constant_per_s": {"rev-vdW-DF2": [2.5, 4.3, 5.5], "r²SCAN+rVV10": [1.9, 3.8, 5.0], "optB88-vdW": [3.3, 4.9, 6.0], "RPBE": [2.6, 4.3, 5.5], "range": [1.4, 1.1, 1.0], "range_without_RPBE": [1.4, 1.1, 1.0]}}}, "in_rev-vdW-DF2": {"apart": {"SiH3SiH2*": "Si to 3 Ru (×2); H to 1 Ru (×3)", "SiH2*": "Si to 5 Ru; H to 1 Ru (×2)", "SiH3*": "Si to 3 Ru; H to 1 Ru (×2)"}, "along_the_path": {"before": {"eV_against_the_top_on_the_structures_mesh": -0.3, "parting_Si1–Si4_Å": 2.92, "bonded": "Si to 3 Ru (×2); H to 1 Ru (×3)"}, "top": {"eV_against_the_top_on_the_structures_mesh": 0.0, "parting_Si1–Si4_Å": 3.5, "bonded": "Si to 4 Ru; H to 1 Ru (×3); Si to 3 Ru"}, "after": {"eV_against_the_top_on_the_structures_mesh": -0.21, "parting_Si1–Si4_Å": 4.13, "bonded": "Si to 3 Ru (×2); H to 1 Ru (×3)"}}, "at_the_top": {"bonds_to_the_slab_Å": {"Si1–Ru(s)": [2.3, 2.33, 2.79, 2.99], "H2–Ru(s)": [1.72], "Si4–Ru(s)": [2.35, 2.41, 2.43], "H5–Ru(s)": [1.75], "H6–Ru(s)": [1.72]}, "own_bonds_Å": {"Si1–H2": 1.78, "Si1–H3": 1.5, "Si4–H5": 1.74, "Si4–H6": 1.77, "Si4–H7": 1.5}, "bader_charge_e": 0.37, "bader_charges_e": {"Si1": 1.25, "H2": -0.38, "H3": -0.62, "Si4": 1.56, "H5": -0.45, "H6": -0.38, "H7": -0.62}, "work_function_eV": {"clean": 4.87, "with_it": 4.76}, "d_band_centre_of_the_bonded_atoms_when_clean_eV": -1.43, "largest_move_of_a_slab_atom_Å": 0.22, "wavenumbers_cm-1": "126i 171 206 224 345 356 393 413 433 456 514 554 571 846 884 991 1535 1628 1636 2100 2124", "structure_Å": "Si1 0.00 0.00 1.22; H2 -1.39 -1.05 1.58; H3 0.47 -0.02 2.64; Si4 0.82 -3.40 1.10; H5 -0.79 -3.86 1.57; H6 1.62 -4.96 0.80; H7 1.33 -3.33 2.50; Ru(s) 0.56 0.65 -0.92; Ru(s) 0.82 -2.03 -0.82; Ru(s) -1.70 1.78 -0.10; Ru(s) -1.64 -0.99 -0.12; Ru(s) 1.13 -4.80 -0.84; Ru(s) -1.27 -3.70 -0.11"}}, "run_times": ["a search for a fragment's poses with the learned potential PET-MAD (87 atoms): 263 s on 16 vCPUs (AMD EPYC).", "a search for a step's saddles with the learned potential PET-MAD (87 atoms): 816 s on 16 vCPUs (Intel Xeon).", "rev-vdW-DF2 search for a saddle and its ends in our DFT code, with the learned potential PET-MAD choosing the steps (87 atoms): 1,860 s on 16 vCPUs (Intel Xeon).", "rev-vdW-DF2 relaxation of a slab in our DFT code (80 atoms): 45 s on 16 vCPUs (AMD EPYC).", "rev-vdW-DF2 single point on a slab in our DFT code, with a search for lower electronic states, 3 runs (80 to 87 atoms): 29 to 563 s each on 16 vCPUs (AMD EPYC, Intel Xeon).", "r²SCAN+rVV10 single point on a slab in our DFT code, with a search for lower electronic states, 2 runs (80 to 87 atoms): 156 to 267 s each on 16 vCPUs (AMD EPYC, Intel Xeon).", "optB88-vdW single point on a slab in our DFT code, with a search for lower electronic states, 2 runs (80 to 87 atoms): 54 to 231 s each on 16 vCPUs (AMD EPYC, Intel Xeon).", "RPBE single point on a slab in our DFT code, with a search for lower electronic states, 2 runs (80 to 87 atoms): 37 to 98 s each on 16 vCPUs (AMD EPYC, Intel Xeon).", "searches for saddles and their ends with a learned potential, and not DFT (87 atoms): 40 s on one shared H100.", "rev-vdW-DF2 force constants of an adsorbate by finite differences in our DFT code, 2 runs (87 atoms): 358 to 373 s each on 16 vCPUs (AMD EPYC)."]}